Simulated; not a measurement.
{"material": "Si₀.₈₁₂₅Ge₀.₁₈₇₅/Si₀.₅₉₃₇₅Ge₀.₄₀₆₂₅ on Si(001)", "family": "junctions of silicon, germanium and tin", "design": {"substrate": "Si", "face": "001", "first": "Si0.8125Ge0.1875", "second": "Si0.59375Ge0.40625"}, "junction": "Si₀.₈₁₂₅Ge₀.₁₈₇₅/Si₀.₅₉₃₇₅Ge₀.₄₀₆₂₅ on Si(001)", "substrate": "Si", "face": "001", "method": "VASP. Each layer is strained to the substrate's lattice and relaxed in r²SCAN+rVV10. Its band edges are HSE06's, plus the shift that spin–orbit coupling gives the valence edge in r²SCAN. A superlattice of the two, relaxed in r²SCAN, lines them up. An alloy's conduction edge is the centre of its lowest unfolded valley. Its valence edge comes from the centre of its cell's three top levels, split again by the standard three-band formula, with its parents' calculated splitting under this strain and the cell's own strength of spin–orbit coupling.", "check_against_measurements": {"summary": "Against 19 measured junctions on (001), the barrier for holes missed by 0.10 eV on average, which passed narrowly. Most were measured by only one laboratory each, 17 have pure silicon as one side, and only three differ in tin, by up to 10%. The four barriers for electrons all join silicon to alloys with at most 35% germanium, so those in germanium-rich or tin alloys are unchecked, as are junctions of germanium with its tin alloys, the (110) face and the gaps.", "properties": {"barrier for holes": {"bar": "met", "least_change_taken_as_resolved": "0.2 eV"}, "barrier for electrons": {"bar": "missed, with only four measured junctions against the six needed, though those were 0.05 eV off on average", "least_change_taken_as_resolved": "0.2 eV"}}}, "limits": "The atoms are at rest and the interfaces abrupt. Each layer is taken as coherent and uniform, whether or not it could be grown so. This method's gaps are mostly too small, by up to about 0.3 eV in cubic III–V compounds, 0.5 in cubic II–VI ones and 0.9 in ZnO, so it can close a narrow gap that is really open. Against the centre of the top levels in cells of 256 atoms, in r²SCAN without spin–orbit coupling, an alloy's valence edge was mostly within 0.04 eV, but up to 0.12 too low in alloys of very unlike anions, whose highest, partly localised level lay up to 0.18 above it. The small cell also mixes the valleys, so the conduction edge can lie 0.3 eV above the cell's lowest level, and is then uncertain by about 0.1.", "definition": "A barrier is the step in energy that a carrier meets in passing from the first layer into the second, as the mean of the superlattice's two interfaces. For electrons it is the second layer's conduction edge less the first's, and for holes the first layer's valence edge less the second's.", "barriers_eV": {"HSE06": {"electrons": 0.082, "holes": -0.213}, "HSE06 with spin–orbit coupling": {"electrons": 0.082, "holes": -0.232}}, "alignment_as_calculated": "of type II, with electrons in the first layer and holes in the second, whose edges lie 0.75 eV apart, though its smaller barrier is near enough to zero for the method's error to change the type", "first_layer": {"material": "Si0.8125Ge0.1875", "cell": "one special quasirandom structure of 32 atoms", "unstrained_a_by_Vegards_law_A": 5.473, "mean_strain_in_plane_percent": -0.75, "strain_along_growth_axis_percent": 0.39, "mean_tensile_stress_in_plane_GPa": -1.2, "mean_bond_lengths_A": {"Ge–Ge": 2.424, "Si–Ge": 2.381, "Si–Si": 2.349}, "band_gap_eV": {"HSE06": 1.014, "HSE06 with spin–orbit coupling": 0.98}, "HSE06_valleys_above_conduction_edge_eV": {"Δ": [0.0, 0.0, 0.09], "X": [0.09, 0.09, 0.2], "L": [0.93, 0.92, 0.92, 0.93], "Γ": [2.13]}, "splitting_of_top_two_valence_bands_from_its_parents_under_this_strain_eV": 0.043, "small_cells_own_highest_level_above_the_valence_edge_eV": -0.001, "structure_before_relaxing": {"cell_A": [[7.682, 0.0, 0.0], [0.0, 7.682, 0.0], [0.0, 0.0, 11.024]], "symbols": ["Si", "Si", "Si", "Si", "Si", "Si", "Ge", "Si", "Si", "Ge", "Si", "Si", "Si", "Si", "Si", "Si", "Si", "Ge", "Ge", "Si", "Si", "Si", "Si", "Ge", "Si", "Si", "Si", "Si", "Si", "Si", "Si", "Ge"], "positions_A": [[0.0, 0.0, 0.689], [1.92, 0.0, 2.067], [1.92, 1.92, 3.445], [0.0, 1.92, 4.823], [0.0, 0.0, 6.201], [1.92, 0.0, 7.579], [1.92, 1.92, 8.957], [0.0, 1.92, 10.335], [0.0, 3.841, 0.689], [1.92, 3.841, 2.067], [1.92, 5.762, 3.445], [0.0, 5.762, 4.823], [0.0, 3.841, 6.201], [1.92, 3.841, 7.579], [1.92, 5.762, 8.957], [0.0, 5.762, 10.335], [3.841, 0.0, 0.689], [5.762, 0.0, 2.067], [5.762, 1.92, 3.445], [3.841, 1.92, 4.823], [3.841, 0.0, 6.201], [5.762, 0.0, 7.579], [5.762, 1.92, 8.957], [3.841, 1.92, 10.335], [3.841, 3.841, 0.689], [5.762, 3.841, 2.067], [5.762, 5.762, 3.445], [3.841, 5.762, 4.823], [3.841, 3.841, 6.201], [5.762, 3.841, 7.579], [5.762, 5.762, 8.957], [3.841, 5.762, 10.335]]}, "structure_after_relaxing": {"cell_A": [[7.682, 0.0, 0.0], [0.0, 7.682, 0.0], [0.0, 0.0, 10.989]], "symbols": ["Si", "Si", "Si", "Si", "Si", "Si", "Ge", "Si", "Si", "Ge", "Si", "Si", "Si", "Si", "Si", "Si", "Si", "Ge", "Ge", "Si", "Si", "Si", "Si", "Ge", "Si", "Si", "Si", "Si", "Si", "Si", "Si", "Ge"], "positions_A": [[0.023, -0.006, 0.666], [1.912, -0.001, 2.071], [1.917, 1.897, 3.459], [0.024, 1.92, 4.837], [-0.003, -0.007, 6.176], [1.914, -0.027, 7.531], [1.896, 1.924, 8.904], [-0.024, 1.921, 10.311], [-0.022, 3.849, 0.667], [1.914, 3.841, 2.072], [1.917, 5.784, 3.458], [-0.003, 5.761, 4.811], [0.004, 3.847, 6.176], [1.914, 3.869, 7.531], [1.896, 5.758, 8.904], [0.003, 5.762, 10.286], [3.817, -0.007, 0.707], [5.768, -0.029, 2.054], [5.764, 1.945, 3.459], [3.817, 1.92, 4.838], [3.845, -0.008, 6.187], [5.769, -0.0, 7.546], [5.786, 1.917, 8.906], [3.867, 1.921, 10.315], [3.863, 3.85, 0.707], [5.769, 3.869, 2.056], [5.765, 5.739, 3.458], [3.844, 5.761, 4.812], [3.838, 3.848, 6.187], [5.769, 3.841, 7.546], [5.785, 5.765, 8.905], [3.837, 5.762, 10.286]]}}, "second_layer": {"material": "Si0.59375Ge0.40625", "cell": "one special quasirandom structure of 32 atoms", "unstrained_a_by_Vegards_law_A": 5.521, "mean_strain_in_plane_percent": -1.61, "strain_along_growth_axis_percent": 0.97, "mean_tensile_stress_in_plane_GPa": -2.6, "mean_bond_lengths_A": {"Ge–Ge": 2.417, "Si–Ge": 2.381, "Si–Si": 2.343}, "band_gap_eV": {"HSE06": 0.883, "HSE06 with spin–orbit coupling": 0.831}, "HSE06_valleys_above_conduction_edge_eV": {"Δ": [0.0, 0.0, 0.21], "X": [0.14, 0.13, 0.3], "L": [0.71, 0.7, 0.72, 0.7], "Γ": [2.03]}, "splitting_of_top_two_valence_bands_from_its_parents_under_this_strain_eV": 0.078, "small_cells_own_highest_level_above_the_valence_edge_eV": 0.005, "structure_before_relaxing": {"cell_A": [[7.682, 0.0, 0.0], [0.0, 7.682, 0.0], [0.0, 0.0, 11.212]], "symbols": ["Ge", "Si", "Si", "Si", "Ge", "Ge", "Si", "Si", "Ge", "Si", "Si", "Si", "Si", "Si", "Si", "Ge", "Ge", "Si", "Ge", "Si", "Si", "Ge", "Ge", "Ge", "Si", "Si", "Si", "Ge", "Si", "Ge", "Ge", "Si"], "positions_A": [[0.0, 0.0, 0.701], [1.92, 0.0, 2.102], [1.92, 1.92, 3.504], [0.0, 1.92, 4.905], [0.0, 0.0, 6.307], [1.92, 0.0, 7.708], [1.92, 1.92, 9.11], [0.0, 1.92, 10.511], [0.0, 3.841, 0.701], [1.92, 3.841, 2.102], [1.92, 5.762, 3.504], [0.0, 5.762, 4.905], [0.0, 3.841, 6.307], [1.92, 3.841, 7.708], [1.92, 5.762, 9.11], [0.0, 5.762, 10.511], [3.841, 0.0, 0.701], [5.762, 0.0, 2.102], [5.762, 1.92, 3.504], [3.841, 1.92, 4.905], [3.841, 0.0, 6.307], [5.762, 0.0, 7.708], [5.762, 1.92, 9.11], [3.841, 1.92, 10.511], [3.841, 3.841, 0.701], [5.762, 3.841, 2.102], [5.762, 5.762, 3.504], [3.841, 5.762, 4.905], [3.841, 3.841, 6.307], [5.762, 3.841, 7.708], [5.762, 5.762, 9.11], [3.841, 5.762, 10.511]]}, "structure_after_relaxing": {"cell_A": [[7.682, 0.0, 0.0], [0.0, 7.682, 0.0], [0.0, 0.0, 11.149]], "symbols": ["Ge", "Si", "Si", "Si", "Ge", "Ge", "Si", "Si", "Ge", "Si", "Si", "Si", "Si", "Si", "Si", "Ge", "Ge", "Si", "Ge", "Si", "Si", "Ge", "Ge", "Ge", "Si", "Si", "Si", "Ge", "Si", "Ge", "Ge", "Si"], "positions_A": [[0.014, 0.027, 0.723], [1.917, 0.003, 2.146], [1.931, 1.929, 3.489], [0.032, 1.952, 4.861], [0.014, -0.008, 6.217], [1.946, -0.0, 7.685], [1.9, 1.952, 9.054], [0.029, 1.926, 10.448], [0.01, 3.816, 0.728], [1.944, 3.839, 2.12], [1.901, 5.755, 3.468], [0.009, 5.729, 4.84], [0.038, 3.848, 6.24], [1.918, 3.84, 7.656], [1.952, 5.729, 9.048], [0.033, 5.758, 10.441], [3.827, -0.031, 0.729], [5.766, -0.02, 2.115], [5.751, 1.931, 3.496], [3.809, 1.925, 4.889], [3.826, 0.025, 6.242], [5.736, 0.004, 7.631], [5.784, 1.929, 9.075], [3.81, 1.953, 10.476], [3.83, 3.869, 0.733], [5.737, 3.861, 2.09], [5.782, 5.75, 3.474], [3.834, 5.758, 4.868], [3.805, 3.818, 6.262], [5.765, 3.837, 7.603], [5.727, 5.752, 9.068], [3.807, 5.729, 10.469]]}}, "superlattice_before_relaxing": {"cell_A": [[7.682, 0.0, 0.0], [0.0, 7.682, 0.0], [0.0, 0.0, 33.207]], "symbols": ["Si", "Si", "Si", "Si", "Si", "Si", "Ge", "Si", "Si", "Ge", "Si", "Si", "Si", "Si", "Si", "Si", "Si", "Ge", "Ge", "Si", "Si", "Si", "Si", "Ge", "Si", "Si", "Si", "Si", "Si", "Si", "Si", "Ge", "Si", "Si", "Si", "Si", "Si", "Ge", "Si", "Si", "Si", "Ge", "Ge", "Si", "Si", "Si", "Si", "Si", "Ge", "Si", "Si", "Si", "Ge", "Ge", "Si", "Si", "Ge", "Si", "Si", "Si", "Si", "Si", "Si", "Ge", "Ge", "Si", "Ge", "Si", "Si", "Ge", "Ge", "Ge", "Si", "Si", "Si", "Ge", "Si", "Ge", "Ge", "Si", "Ge", "Si", "Si", "Si", "Ge", "Si", "Si", "Si", "Ge", "Si", "Ge", "Si", "Si", "Si", "Si", "Ge"], "positions_A": [[0.023, 7.676, 0.666], [1.912, 7.681, 2.071], [1.917, 1.897, 3.459], [0.024, 1.92, 4.837], [7.679, 7.675, 6.176], [1.914, 7.655, 7.531], [1.896, 1.924, 8.904], [7.658, 1.921, 10.311], [7.66, 3.849, 0.667], [1.914, 3.841, 2.072], [1.917, 5.784, 3.458], [7.679, 5.761, 4.811], [0.004, 3.847, 6.176], [1.914, 3.869, 7.531], [1.896, 5.758, 8.904], [0.003, 5.762, 10.286], [3.817, 7.675, 0.707], [5.768, 7.653, 2.054], [5.764, 1.945, 3.459], [3.817, 1.92, 4.838], [3.845, 7.674, 6.187], [5.769, 7.682, 7.546], [5.786, 1.917, 8.906], [3.867, 1.921, 10.315], [3.863, 3.85, 0.707], [5.769, 3.869, 2.056], [5.765, 5.739, 3.458], [3.844, 5.761, 4.812], [3.838, 3.848, 6.187], [5.769, 3.841, 7.546], [5.785, 5.765, 8.905], [3.837, 5.762, 10.286], [0.023, 7.676, 11.656], [1.912, 7.681, 13.061], [1.917, 1.897, 14.448], [0.024, 1.92, 15.826], [7.66, 3.849, 11.656], [1.914, 3.841, 13.061], [1.917, 5.784, 14.447], [7.679, 5.761, 15.8], [3.817, 7.675, 11.696], [5.768, 7.653, 13.043], [5.764, 1.945, 14.448], [3.817, 1.92, 15.827], [3.863, 3.85, 11.696], [5.769, 3.869, 13.045], [5.765, 5.739, 14.447], [3.844, 5.761, 15.801], [0.014, 0.027, 17.207], [1.917, 0.003, 18.629], [1.931, 1.929, 19.973], [0.032, 1.952, 21.345], [0.014, 7.674, 22.701], [1.946, 7.682, 24.168], [1.9, 1.952, 25.538], [0.029, 1.926, 26.932], [0.01, 3.816, 17.212], [1.944, 3.839, 18.604], [1.901, 5.755, 19.952], [0.009, 5.729, 21.324], [0.038, 3.848, 22.724], [1.918, 3.84, 24.14], [1.952, 5.729, 25.532], [0.033, 5.758, 26.925], [3.827, 7.651, 17.213], [5.766, 7.662, 18.599], [5.751, 1.931, 19.98], [3.809, 1.925, 21.373], [3.826, 0.025, 22.726], [5.736, 0.004, 24.115], [5.784, 1.929, 25.558], [3.81, 1.953, 26.959], [3.83, 3.869, 17.217], [5.737, 3.861, 18.573], [5.782, 5.75, 19.957], [3.834, 5.758, 21.351], [3.805, 3.818, 22.745], [5.765, 3.837, 24.086], [5.727, 5.752, 25.552], [3.807, 5.729, 26.953], [0.014, 0.027, 28.356], [1.917, 0.003, 29.778], [1.931, 1.929, 31.122], [0.032, 1.952, 32.494], [0.01, 3.816, 28.361], [1.944, 3.839, 29.753], [1.901, 5.755, 31.101], [0.009, 5.729, 32.472], [3.827, 7.651, 28.362], [5.766, 7.662, 29.748], [5.751, 1.931, 31.128], [3.809, 1.925, 32.521], [3.83, 3.869, 28.366], [5.737, 3.861, 29.722], [5.782, 5.75, 31.106], [3.834, 5.758, 32.5]]}, "superlattice_after_relaxing": {"cell_A": [[7.682, 0.0, 0.0], [0.0, 7.682, 0.0], [0.0, 0.0, 33.207]], "symbols": ["Si", "Si", "Si", "Si", "Si", "Si", "Ge", "Si", "Si", "Ge", "Si", "Si", "Si", "Si", "Si", "Si", "Si", "Ge", "Ge", "Si", "Si", "Si", "Si", "Ge", "Si", "Si", "Si", "Si", "Si", "Si", "Si", "Ge", "Si", "Si", "Si", "Si", "Si", "Ge", "Si", "Si", "Si", "Ge", "Ge", "Si", "Si", "Si", "Si", "Si", "Ge", "Si", "Si", "Si", "Ge", "Ge", "Si", "Si", "Ge", "Si", "Si", "Si", "Si", "Si", "Si", "Ge", "Ge", "Si", "Ge", "Si", "Si", "Ge", "Ge", "Ge", "Si", "Si", "Si", "Ge", "Si", "Ge", "Ge", "Si", "Ge", "Si", "Si", "Si", "Ge", "Si", "Si", "Si", "Ge", "Si", "Ge", "Si", "Si", "Si", "Si", "Ge"], "positions_A": [[0.032, 7.678, 0.654], [1.914, 7.68, 2.065], [1.918, 1.896, 3.453], [0.025, 1.92, 4.83], [7.677, 7.673, 6.168], [1.914, 7.653, 7.523], [1.895, 1.924, 8.899], [7.657, 1.919, 10.31], [7.667, 3.847, 0.662], [1.918, 3.843, 2.068], [1.92, 5.786, 3.453], [7.676, 5.761, 4.799], [0.002, 3.849, 6.168], [1.914, 3.87, 7.523], [1.895, 5.758, 8.899], [0.003, 5.763, 10.283], [3.809, 7.697, 0.685], [5.768, 7.662, 2.03], [5.764, 1.945, 3.452], [3.817, 1.92, 4.833], [3.847, 7.674, 6.18], [5.77, 7.681, 7.541], [5.787, 1.916, 8.9], [3.869, 1.92, 10.311], [3.857, 3.829, 0.684], [5.765, 3.86, 2.036], [5.763, 5.739, 3.435], [3.848, 5.761, 4.804], [3.84, 3.848, 6.18], [5.77, 3.841, 7.541], [5.786, 5.765, 8.899], [3.838, 5.762, 10.282], [0.022, 7.675, 11.657], [1.914, 7.681, 13.062], [1.922, 1.899, 14.449], [0.023, 1.92, 15.812], [7.658, 3.849, 11.653], [1.913, 3.84, 13.057], [1.917, 5.781, 14.443], [7.689, 5.761, 15.799], [3.817, 7.674, 11.695], [5.766, 7.649, 13.05], [5.759, 1.948, 14.45], [3.817, 1.938, 15.833], [3.865, 3.85, 11.694], [5.769, 3.871, 13.046], [5.765, 5.734, 14.461], [3.834, 5.739, 15.804], [0.001, -0.001, 17.21], [1.918, -0.002, 18.621], [1.929, 1.928, 19.965], [0.034, 1.953, 21.344], [0.013, 7.674, 22.7], [1.945, 7.682, 24.171], [1.901, 1.953, 25.542], [0.031, 1.928, 26.94], [0.012, 3.842, 17.206], [1.949, 3.843, 18.597], [1.905, 5.754, 19.951], [0.009, 5.727, 21.32], [0.039, 3.848, 22.723], [1.917, 3.841, 24.142], [1.952, 5.728, 25.536], [0.034, 5.758, 26.933], [3.841, 7.67, 17.213], [5.765, 7.662, 18.616], [5.752, 1.936, 19.983], [3.806, 1.926, 21.369], [3.825, 0.026, 22.726], [5.735, 0.005, 24.117], [5.784, 1.929, 25.565], [3.809, 1.956, 26.969], [3.828, 3.848, 17.197], [5.733, 3.86, 18.567], [5.778, 5.745, 19.959], [3.833, 5.757, 21.355], [3.803, 3.816, 22.746], [5.765, 3.837, 24.088], [5.726, 5.753, 25.558], [3.805, 5.727, 26.963], [0.019, 0.028, 28.364], [1.917, 0.007, 29.798], [1.93, 1.931, 31.153], [0.021, 1.927, 32.519], [0.009, 3.816, 28.374], [1.941, 3.837, 29.772], [1.894, 5.754, 31.12], [0.003, 5.757, 32.498], [3.823, 7.652, 28.371], [5.766, 7.664, 29.746], [5.751, 1.918, 31.138], [3.819, 1.921, 32.539], [3.83, 3.869, 28.384], [5.74, 3.862, 29.744], [5.788, 5.766, 31.112], [3.838, 5.764, 32.498]]}, "run_times": ["r²SCAN+rVV10 relaxation of a strained layer in VASP, 2 runs (32 atoms): 846 to 880 s each on 16 vCPUs (Intel Xeon).", "r²SCAN and HSE06 levels of a strained layer in VASP, 2 runs (32 atoms): 629 to 1,617 s each on 16 vCPUs (AMD EPYC).", "r²SCAN levels of a strained layer, without and with spin–orbit coupling, in VASP, 2 runs (32 atoms): 395 to 429 s each on 16 vCPUs (Intel Xeon).", "r²SCAN relaxation of the superlattice in VASP (96 atoms): 379 s on 60 vCPUs (Intel Xeon)."]}